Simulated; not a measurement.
{"formula": "Ba2Rh2Sn3", "space_group": "C2/m", "property": "orbital make-up of the electronic states", "method": {"name": "r²SCAN, with Löwdin's projections of the states", "program": "our DFT code", "known_error": "In our tests on 61 crystals, our DFT code and VASP agreed within 0.05 eV on a centre and 1 point on a share nine times in ten, but another choice of orbitals often changes a share by 10 to 60% of itself, and typically moves a centre by 0.1 eV, or by 0.3 for an early metal's d and 0.7 for a metal's p."}, "notes": ["Our DFT code projects the states on free atoms' orbitals, made orthogonal by Löwdin's method, and our own script averages over energy, so counts and shares are approximate.", "A shell's centre is the mean energy of the middle 80% of its filled states, over all its element's atoms, and its marks are the means around their 10% and 90% points. Its count includes its share of the bonds, so a formally empty shell has one too.", "Energies are from the Fermi level, and states are counted down to −12 eV, or −17 for Ba 5p, Sn 5s and Sn 5p. A shell may have gaps between its marks, so its centre is a mean and needn't be a level. Weight in a distant band can pull a mark far out, and the centre too.", "Densities of states are of both spins, and are converged to about 5%, except beside narrow peaks and in dips. Those at the Fermi level are averaged over about 0.1 eV, so beside a steep edge they take in its tail.", "The rest of the states lies in shells that aren't named, such as most elements' outer s, or in no orbital, as between the atoms. Most metals' empty p shells aren't projected on, so their neighbours' counts and shares take in part of that weight.", "The empty d shell of Ba is projected on for the shares, and not for the counts.", "The d shell of Ba is wide enough to take in part of the neighbours' states, so its weight at the Fermi level can be too high.", "These states are calculated without spin–orbit coupling, which would split Ba 5p and Sn 5p."], "structure": {"cell": {"a": 12.216, "b": 4.361, "c": 8.184, "beta": 121.31}, "sites": [["Ba", "4i", 0.3625, 0, 0.2331], ["Rh", "4i", 0.3759, 0, 0.7903], ["Sn", "2a", 0, 0, 0], ["Sn", "4i", 0.1492, 0, 0.4415]], "relaxed_in": "r²SCAN", "starting_structure": "a calculated one from the Alexandria database"}, "values": {"filled_shells": {"Ba 5p": {"electrons_per_atom": 6.0, "centre_eV": -14.07, "lower_mark_eV": -14.5, "upper_mark_eV": -13.7}, "Rh 4d": {"electrons_per_atom": 8.6, "centre_eV": -2.15, "lower_mark_eV": -3.7, "upper_mark_eV": -1.0}, "Sn 5s": {"electrons_per_atom": 1.5, "centre_eV": -7.54, "lower_mark_eV": -9.5, "upper_mark_eV": -3.1}, "Sn 5p": {"electrons_per_atom": 3.0, "centre_eV": -2.83, "lower_mark_eV": -6.6, "upper_mark_eV": -0.6}}, "states_at_the_fermi_level_per_eV_per_atom": 0.43, "mean_states_per_eV_per_atom_in_ranges_from_the_fermi_level": {"−1.5 to 0 eV": 0.65, "−0.3 to 0 eV": 0.46, "0 to 0.3 eV": 0.49, "0 to 1.5 eV": 0.6}, "shares_at_the_fermi_level_percent": {"Rh 4d": 34, "Sn 5p": 33, "Ba 5d": 23, "Sn 5s": 3, "the rest": 7}, "states_at_the_fermi_level_per_eV_per_atom_of_its_element": {"Ba 5d": 0.34, "Rh 4d": 0.51, "Sn 5s": 0.034, "Sn 5p": 0.33}}, "ground_state": {"method": "r²SCAN", "program": "our DFT code", "energy_above_hull_meV_per_atom": 89, "magnetic_order": "none"}, "notes_on_the_results": {"notes": ["Within 1.5 eV of the Fermi level the density of states, per eV and atom and averaged over about 0.1 eV, is highest (1.21) at the lower end of that range. Within 1.5 eV of the Fermi level it is lowest (0.43) at the Fermi level."]}, "run_times": {"this_property": ["Our DFT code, r²SCAN single point with density of states, 2 runs (7 atoms, 9×9×9 k-mesh, 17×17×17 k-mesh for the density of states): 56 to 70 s each on 16 vCPUs (AMD EPYC).", "Of these, the runs added for the analysis of the shells (methods run: r²SCAN) used 15 vCPU-minutes.", "Of these, the runs added for the analysis of the Fermi level (methods run: r²SCAN) used 19 vCPU-minutes.", "A calculation may also rest on runs that weren't added for it."]}}